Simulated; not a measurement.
{"formula": "LaMg5Pd2", "space_group": "Immm", "property": "optical response and colour of a metal", "method": {"name": "r²SCAN", "program": "dft", "known_error": "In our tests on 21 metals, its reflectance near 633 nm missed the measured one by 4 percentage points in the median, but by 19 to 28 in copper, TiN and AuAl₂, and in an earlier test by 38 in VN."}, "notes": ["The spectrum is that of independent particles, without local fields or spin–orbit coupling. The free electrons' damping isn't calculated, but taken as 0.1 eV. The transitions between bands are smeared by 0.1 eV, and their lifetimes, which would smooth peaks and dips, are left out.", "A reflectance is a flat surface's at normal incidence, and the colour is that of its mirror reflection in daylight. They and ε are means over polarisations. The film is free-standing and has that mean ε, and the sunlight is AM1.5G. The sphere is far smaller than the wavelength, and a value for a range is a mean over photon energy.", "r²SCAN misplaces the f levels of La, so the transitions from or to them are unreliable.", "The lowest plasmon is taken as the first energy at which ε₁ rises through zero with an ε₂ under 2, or under 5 if that zero is sharp. The strongest peak of energy loss can lie far higher. Over 8 eV ε₁ often grazes zero, so the plasmon can be many eV wide, and another zero could have counted. Its energy hasn't been tested against measurement."], "values": {"unscreened_plasma_energy_of_free_electrons_eV": 4.94, "least_unscreened_plasma_energy_over_polarisations_eV": 4.44, "polarisation_of_plasmon_and_onset": "along a", "lowest_plasmon_eV": 10.53, "interband_onset_eV": null, "reflectance_percent": {"450 nm": 63, "550 nm": 70, "633 nm": 74, "650 nm": 75}, "permittivity_at_633_nm": {"ε1": -14, "ε2": 11}, "interband_ε2": {"0.5 eV": 107, "0.75 eV": 61, "1 eV": 37, "1.25 eV": 26, "1.5 eV": 17, "2 eV": 10, "3 eV": 5.5, "5 eV": 3.2}, "plasmonic_quality_−ε1/ε2_at_633_nm": 1.3, "colour_CIELAB": {"L*": 87, "a*": -1, "b*": 7, "C*": 7}, "sunlight_absorbed_by_an_opaque_piece_percent": 26, "daylight_through_a_10_nm_film_percent": 36, "width_of_hyperbolic_range_eV": 0.0, "absorption_of_a_small_sphere_in_water_um2_per_um3": {"400 to 700 nm": 28, "700 to 1350 nm": 3.4}, "mean_interband_ε2_from_800_to_2500_nm": 44}, "structure": {"cell": {"a": 4.235, "b": 8.287, "c": 10.064}, "sites": [["La", "2a", 0, 0, 0], ["Mg", "2d", 0.5, 0, 0.5], ["Mg", "8l", 0, 0.1838, 0.3383], ["Pd", "4j", 0.5, 0, 0.2338]], "relaxed_in": "r²SCAN", "starting_structure": "a calculated one from the Alexandria database"}, "ground_state": {"method": "r²SCAN", "program": "dft", "energy_above_hull_meV_per_atom": 23, "magnetic_order": "none"}, "notes_on_the_results": {"notes": ["The free electrons' plasma energy is 4.94 eV (5.3 along a, 4.4 along b and 5.1 along c). The plasmon is given for light polarised along a, where the crystal conducts best. With the transitions between bands, the lowest plasmon lies at 10.53 eV, where that polarisation's ε₁ rises through zero and ε₂, with the free electrons' part, is 0.73.", "Up to 8 eV, the mean ε₂ of the transitions between bands has a local peak of 7.2 at 3.6 eV. For light polarised along a, the ε₂ of the transitions between bands is already over 1 at 0.3 eV, the lowest energy that is looked at, so no onset is given. A clear window, in which it stays under 1 just above the plasmon, is looked for only where the plasmon lies under 5 eV.", "At 633 nm, by axis, ε is −15 + 12i along a, −9.9 + 12i along b and −16 + 8.6i along c. Depending on the polarisation, it reflects 75% along a, 67% along b and 80% along c, a contrast of 14 points by the unrounded values.", "Between 0.5 and 5 eV, a small sphere of it in water absorbs with its most prominent peak at 3.24 eV, where its cross-section for each volume is 62 μm² per μm³ and ε is −2.8 + 3.8i for the polarisation that absorbs most. By 5 eV that cross-section has risen further, to 149. The sphere's plasmon needs ε₁ near −3.5 and a small ε₂."]}, "run_times": {"this_property": ["r²SCAN single point with independent-particle optics (8 atoms, 360 k-points, 124 bands, k·p interpolation between the k-points): 72 s on 4 vCPUs (AMD EPYC)."]}}